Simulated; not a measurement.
{"formula": "Sc3CuIn3Si2", "space_group": "P-62m", "property": "relaxed structure and formation energy", "method": {"name": "r²SCAN", "program": "dft", "known_error": "On alloys and other crystals with few anions or none in our tests, it missed measured formation enthalpies by 0.05 eV per atom and volumes by 1.5% on average. Its competing phases and elements may have used any of our builds. Put on one zero, their energies agreed within 0.13 meV per atom in nine of ten, but about one magnetic run in fifty ended in another state."}, "notes": ["A learned potential took the relaxation's first steps, and DFT finished it. No distortion of lower symmetry was looked for, except any that an order of spins or orbitals brings, so the crystal may be unstable against one.", "The hull is built from a list of measured and predicted phases of these elements, in the same method. Most of those were relaxed by a learned potential and then loosely by DFT, which in a few left the potential's cell as it was.", "In our tests the cohesive energies of 22 transition metals missed by 0.4 eV per atom on average, and a compound carries its elements' errors in proportion.", "The states at the Fermi level are averaged over about 0.1 eV.", "The formation energy is relative to hcp Sc (ferromagnetic in r²SCAN, unlike the real metal; the moments lower that metal by about 40 meV per Sc atom), fcc Cu, tetragonal In and diamond Si.", "Our list of phases has no other structure of this formula, so none was compared."], "structure": {"cell": {"a": 7.065, "c": 3.989}, "sites": [["Sc", "3f", 0.4045, 0, 0], ["Cu", "1a", 0, 0, 0], ["In", "3g", 0.7485, 0, 0.5], ["Si", "2d", "1/3", "2/3", 0.5]], "relaxed_in": "r²SCAN", "before_relaxation": {"source": "a calculated one from the Alexandria database", "space_group": "P-62m", "cell": {"a": 7.123, "c": 4.001}, "sites": [["Sc", "3f", 0.405, 0, 0], ["Cu", "1a", 0, 0, 0], ["In", "3g", 0.7475, 0, 0.5], ["Si", "2d", "1/3", "2/3", 0.5]]}}, "values": {"formation_energy_eV_per_atom": -0.463, "energy_above_hull_meV_per_atom": 138, "cohesive_energy_eV_per_atom": 4.08, "band_gap_eV": 0.0, "states_at_fermi_level_per_eV_per_atom": 0.47, "unenhanced_sommerfeld_coefficient_mJ_per_K2_per_mol_of_atoms": 1.11, "density_g_per_cm3": 5.77, "volume_Å3_per_atom": 19.16, "magnetic_order": "none", "dimensions_of_bonding": 3, "is_polar": false, "nearest_neighbours_Å": {"Cu–In": 2.67, "In–Si": 2.69, "Sc–Cu": 2.86}, "neighbours": {"Sc": "1 Cu at 2.86 Å, 4 Si at 2.93 Å and 6 In (2 at 3.14 and 4 at 3.20 Å)", "Cu": "6 In at 2.67 Å and 3 Sc at 2.86 Å", "In": "2 Cu at 2.67 Å, 2 Si at 2.69 Å, 2 In at 3.08 Å and 6 Sc (2 at 3.14 and 4 at 3.20 Å)", "Si": "3 In at 2.69 Å and 6 Sc at 2.93 Å"}, "shortest_distances_of_other_pairs_Å": {"Sc–Sc": 3.72, "Cu–Cu": 3.99, "Si–Si": 3.99}, "lowest_mixture_of_other_formulas": [{"formula": "ScIn3", "space_group": "Pm-3m", "share_of_atoms": 0.444, "formation_energy_eV_per_atom": -0.396, "structure_is_from": "the Materials Project"}, {"formula": "ScCuSi", "space_group": "P-62m", "share_of_atoms": 0.333, "formation_energy_eV_per_atom": -0.696, "structure_is_from": "the Materials Project"}, {"formula": "ScSi", "space_group": "Cmcm", "share_of_atoms": 0.222, "formation_energy_eV_per_atom": -0.87, "structure_is_from": "the Materials Project"}], "energy_above_that_mixture_meV_per_atom": 138}, "notes_on_the_results": {"notes": ["No lower state came from starting with parallel or opposed spins."]}, "run_times": {"relaxation_and_ground_state": ["The learned potential PET-MAD, first guess at the structure, which DFT may not use (9 atoms): 16 s on 4 vCPUs (AMD EPYC).", "r²SCAN single point, 11 runs: from 5 s (9 atoms, 250 k-points, light settings) to 17 s (18 atoms, 5×5×5 k-mesh, spin-polarised, light settings) on 4 vCPUs (AMD EPYC), summing to 1.7 min.", "r²SCAN single point, 3 runs (18 atoms, spin-polarised, light settings): from 12 s to 13 s (both of those: 180 k-points) on 16 vCPUs (AMD EPYC), summing to 37 s.", "r²SCAN relaxation (9 atoms, 243 k-points, 5 steps): 10 s on 4 vCPUs (AMD EPYC).", "r²SCAN relaxation (9 atoms, 637 k-points, 4 steps): 35 s on 16 vCPUs (Intel Xeon).", "r²SCAN single point with band energies (9 atoms, 360 k-points, bands at 144 k-points): 6 s on 16 vCPUs (AMD EPYC).", "Together these used 29 vCPU-minutes."]}}